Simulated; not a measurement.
{"formula": "RbSrBrCl2", "space_group": "P4/mbm", "property": "band gap", "method": {"name": "HSE06, without phonons or spin–orbit coupling, but for the values that name the coupling", "program": "dft"}, "values": {"band_gap_eV": 6.0, "gap_type": "indirect, but nearly direct", "valence_top_at": "Z", "conduction_bottom_at": "Γ", "least_direct_gap_eV": 6.02, "least_direct_gap_at": "Γ", "band_gap_with_spin_orbit_eV": 5.95}, "structure": {"cell": {"a": 7.603, "c": 5.977}, "sites": [["Rb", "2c", 0, 0.5, 0.5], ["Sr", "2a", 0, 0, 0], ["Br", "2b", 0, 0, 0.5], ["Cl", "4g", 0.1663, 0.6663, 0]], "relaxed_in": "r²SCAN+rVV10", "starting_structure": "a calculated one, made by putting other elements into a structure from the Materials Project or the Crystallography Open Database and relaxing it with the learned potential PET-OMat"}, "ground_state": {"method": "r²SCAN+rVV10", "program": "dft", "energy_above_hull_meV_per_atom": 55, "band_gap_eV": 5.29, "magnetic_order": "none"}, "notes_on_the_results": {"notes": ["The gap with spin–orbit coupling is HSE06's, less the 0.05 eV that the coupling takes from the gap in r²SCAN on this structure."], "on_the_method": {"known_error": "In our tests on ten ionic halides to which it gave 4 to 6 eV, HSE06 was 1.1 to 2.6 eV narrower than the measured band gap."}}, "run_times": {"this_property": ["HSE06 single point (10 atoms, 16 k-points): 8 s on 16 vCPUs (Intel Xeon).", "r²SCAN single point, 2 runs (10 atoms): 7 s (36 k-points) and 13 s (175 k-points) on 4 vCPUs (Intel Xeon).", "r²SCAN single point with band energies, 2 runs (10 atoms, 36 k-points): 9 s (bands at 3 k-points) and 22 s (bands at 35 k-points) on 4 vCPUs (Intel Xeon).", "r²SCAN+SOC single point with band energies (10 atoms, 36 k-points, with a search for the band edges over many further k-points): 9 s on 16 vCPUs (Intel Xeon).", "Together these used 7.9 vCPU-minutes.", "Of these, the runs added for a study of the band edges with spin–orbit coupling (methods run: r²SCAN, r²SCAN+SOC) used 5.8 vCPU-minutes.", "A calculation may also rest on runs that weren't added for it."]}}